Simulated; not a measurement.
{"material": "amorphous Ga₄₀Sn₃₃In₂₇ oxide", "nominal_atomic_percent": {"Ga": 15.01, "In": 10.13, "O": 62.48, "Sn": 12.38}, "how_its_cells_were_made": "The learned potential PET-MAD-S 1.6 cooled 6 melts of about 98 atoms (starting temperature 3500 to 4100 K) at 76 to 90 K/ps, with its pressure corrected to DFT's, to 45% of their starting temperature, and then to 300 K in a few ps. VASP, in r²SCAN+rVV10 without spin, then relaxed each glass's atoms and volume at 0 K. Springs kept the hot anions from pairing. So fast a quench leaves more disorder than a real glass has, and the composition may really crystallise or unmix.", "cell": "Number 5 of 6. One cell's values scatter about the glass's.", "atoms_in_the_cell": {"Ga": 14, "In": 10, "O": 60, "Sn": 12}, "structure": {"method": "A learned potential's quench, last relaxed in r²SCAN+rVV10 by our DFT code.", "cubic_cell_side_angstrom": 10.68, "positions_angstrom": {"Ga": [[10.34, 5.35, 8.85], [5.94, 5.05, 4.47], [10.05, 8.44, 7.69], [6.78, 2.59, 2.61], [9.32, 0.63, 1.86], [5.59, 5.29, 1.17], [2.6, 5.2, 3.87], [2.7, 1.43, 9.12], [10.67, 0.0, 9.39], [3.36, 9.69, 0.64], [8.61, 5.47, 0.8], [0.55, 5.6, 5.87], [6.45, 0.6, 0.29], [1.08, 9.09, 2.83]], "In": [[2.87, 4.48, 9.61], [6.65, 8.53, 1.08], [6.82, 8.65, 5.71], [7.59, 0.4, 7.99], [2.3, 9.9, 6.06], [3.68, 2.64, 1.56], [1.99, 1.98, 4.13], [7.64, 2.28, 5.71], [7.83, 3.45, 9.25], [4.06, 7.85, 3.13]], "O": [[3.28, 5.92, 8.2], [9.59, 6.22, 5.28], [10.01, 6.3, 10.55], [0.02, 4.4, 7.13], [5.27, 9.17, 4.41], [6.23, 1.6, 4.07], [6.07, 1.98, 7.06], [8.12, 7.23, 1.6], [1.77, 9.0, 1.16], [2.12, 2.8, 6.16], [4.43, 6.18, 4.34], [8.37, 7.87, 7.07], [8.89, 5.1, 2.68], [6.07, 9.8, 7.3], [0.48, 2.15, 2.49], [7.11, 1.59, 9.63], [2.23, 2.33, 0.09], [2.51, 6.49, 2.54], [3.32, 0.31, 7.66], [3.71, 8.46, 9.86], [3.7, 0.92, 5.19], [0.96, 9.18, 8.89], [5.63, 1.78, 1.42], [0.89, 1.37, 8.5], [4.78, 9.59, 1.88], [4.65, 4.28, 5.91], [0.27, 8.96, 6.11], [7.09, 6.66, 4.53], [4.18, 4.35, 0.52], [3.16, 0.89, 2.59], [8.17, 0.18, 5.89], [10.38, 10.33, 3.07], [8.57, 2.24, 2.54], [0.01, 7.52, 2.72], [2.08, 6.38, 10.37], [6.98, 4.97, 0.03], [5.96, 6.78, 6.84], [3.24, 3.54, 3.4], [8.47, 8.85, 4.27], [0.7, 0.74, 5.5], [7.71, 10.45, 1.44], [10.27, 0.92, 0.27], [0.41, 6.84, 7.91], [9.17, 3.64, 0.16], [7.33, 4.32, 5.51], [3.36, 8.33, 7.15], [3.69, 2.87, 8.52], [6.2, 9.68, 10.03], [0.82, 4.05, 9.49], [3.89, 0.37, 10.17], [9.65, 2.65, 5.05], [9.22, 9.92, 8.59], [0.68, 4.51, 1.67], [2.46, 9.15, 4.04], [5.3, 7.02, 1.59], [2.24, 6.19, 5.53], [6.08, 4.29, 2.76], [8.47, 5.21, 8.31], [8.93, 2.21, 7.66], [0.86, 4.5, 4.33]], "Sn": [[2.2, 7.58, 8.78], [0.35, 2.91, 0.44], [4.15, 2.43, 6.6], [4.61, 9.68, 8.58], [0.18, 2.44, 6.82], [8.83, 7.01, 3.51], [0.93, 6.44, 1.25], [4.07, 6.23, 6.43], [4.78, 0.24, 3.61], [10.06, 3.63, 3.31], [9.79, 10.18, 5.02], [7.91, 5.98, 6.52]]}}, "density": {"method": "The volume that VASP's r²SCAN+rVV10 gave after the learned potential's quench.", "known_error": "It was 4% from the measured density (root mean square) in 45 oxide glasses and dense films.", "g_per_cm3": 6.15}, "thermal_conductivity": {"method": "Calculated by the harmonic theory of Allen and Feldman, in r²SCAN+rVV10 without spin, by our plane-wave PAW DFT code. That relaxed the cell's atoms again at its volume, to 0.003 eV/Å, and found its force constants by perturbation theory, at 500 eV and Γ. They were interpolated to 4×4×4 wavevectors, with the long-ranged forces of the Born charges. A mode's diffusivity sums its couplings to the others by the heat flux, and we gave that sum's delta function a Gaussian's standard deviation of 1.1 meV, which is four spacings of the lower half of the modes. The modes have Bose–Einstein statistics, and the structure is frozen at every temperature. Anharmonicity, the long free paths of sound waves, any electrons' heat and a film's interfaces are left out.", "known_error": "It usually reads low, and it failed its check on films. For about 55 bulk oxide glasses at room temperature, it gave a median 0.8 of the measured value, and 0.65 to 1.1 for eight in ten. About a quarter of those were measured as diffusivities, which we multiplied by our own heat capacities. For 19 oxide and nitride films the median was 0.8 too, but that range was 0.5 to 1.6, and it predicted the changes between one laboratory's films no better than assuming none. In–Zn and In–Ga–Zn oxides read 0.45 to 0.75, and no oxide of Hf or Zr could be checked. Other temperatures are nearly unchecked, and the cold values can be much lower still, as Si₃N₄'s was at 100 K.", "at_300_k_w_per_m_k": 0.831, "along_x_y_and_z_at_300_k_w_per_m_k": [0.817, 0.862, 0.815], "by_temperature_w_per_m_k": {"100 K": 0.455, "150 K": 0.607, "200 K": 0.709, "250 K": 0.781, "300 K": 0.831, "400 K": 0.893, "500 K": 0.927, "600 K": 0.948}}, "dielectric_response": {"method": "Perturbation theory in r²SCAN+rVV10 by our DFT code, on a shifted 2×2×2 mesh, with the ions' part from the harmonic modes at Γ. One soft mode can dominate that part in a cell.", "known_error": "These weren't themselves checked against measurements. In 356 oxide cells both constants were a median 2% above those of a method in VASP, whose static constant erred by about 25% against measured oxides. That one was 1.6 to 1.8 times too high for five of nine films with much La or Zr, and only 0.4 to 0.6 of the four highest measured constants, those of Nb₂O₅, SrTa₂O₆, LaLuO₃ and a bismuth borate.", "electronic_dielectric_constant": 4.04, "static_dielectric_constant": 13.2, "mean_born_charges_e": {"Ga": 2.99, "In": 3.34, "O": -2.06, "Sn": 4.04}}, "run_times": ["r²SCAN+rVV10 relaxation, perturbation theory with a field and Allen–Feldman sums in our DFT code (96 atoms): 620 s on 16 vCPUs (AMD EPYC)."]}